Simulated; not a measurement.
{"formula": "C10H7ClN2O2", "space_group": "P2_1", "property": "orbital make-up of the electronic states", "method": {"name": "r²SCAN+rVV10, with Löwdin's projections of the states", "program": "our DFT code", "known_error": "In our tests on 61 crystals, our DFT code and VASP agreed within 0.05 eV on a centre and 1 point on a share nine times in ten, but another choice of orbitals often changes a share by 10 to 60% of itself, and typically moves a centre by 0.1 eV, or by 0.3 for an early metal's d and 0.7 for a metal's p."}, "notes": ["Our DFT code projects the states on free atoms' orbitals, made orthogonal by Löwdin's method, and our own script averages over energy, so counts and shares are approximate.", "A shell's centre is the mean energy of the middle 80% of its filled states, over all its element's atoms, and its marks are the means around their 10% and 90% points. Its count includes its share of the bonds, so a formally empty shell has one too.", "What a shell has below the lowest energy that is counted, as in the 2s bands of N, O and F, is left out, so its count can be short.", "Energies are from the valence-band top, and states are counted down to −12 eV. A shell may have gaps between its marks, so its centre is a mean and needn't be a level. Weight in a distant band can pull a mark far out, and the centre too.", "The shares of the highest filled and the lowest empty state are means over any states that are degenerate with them. Those within 0.3 eV can differ, since a flatter band nearby can outweigh that state.", "The rest of the states lies in shells that aren't named, such as most elements' outer s, or in no orbital, as between the atoms."], "caution": "The crystal's structure or ground state is in some doubt; see the notes after the results.", "values": {"filled_shells": {"C 2p": {"electrons_per_atom": 2.5, "centre_eV": -5.58, "lower_mark_eV": -9.7, "upper_mark_eV": -1.6}, "H 1s": {"electrons_per_atom": 0.6, "centre_eV": -5.95, "lower_mark_eV": -9.9, "upper_mark_eV": -3.1}, "O 2p": {"electrons_per_atom": 4.6, "centre_eV": -3.8, "lower_mark_eV": -7.3, "upper_mark_eV": -1.1}, "N 2p": {"electrons_per_atom": 3.5, "centre_eV": -4.62, "lower_mark_eV": -9.5, "upper_mark_eV": -0.6}, "Cl 3p": {"electrons_per_atom": 5.1, "centre_eV": -3.53, "lower_mark_eV": -6.8, "upper_mark_eV": -1.7}}, "shares_within_0.3_eV_of_the_valence_band_top_percent": {"C 2p": 40, "N 2p": 29, "Cl 3p": 16, "O 2p": 10, "H 1s": 3, "the rest": 2}, "shares_within_0.3_eV_of_the_conduction_band_bottom_percent": {"C 2p": 58, "O 2p": 28, "N 2p": 11, "H 1s": 1, "the rest": 2}, "shares_of_the_highest_filled_state_percent": {"C 2p": 40, "N 2p": 30, "Cl 3p": 16, "O 2p": 8, "H 1s": 4, "the rest": 2}, "shares_of_the_lowest_empty_state_percent": {"C 2p": 58, "O 2p": 28, "N 2p": 11, "H 1s": 1, "the rest": 2}}, "structure": {"cell": {"a": 5.432, "b": 5.298, "c": 15.527, "beta": 97.99}, "sites": [["C", "2a", -0.005, -0.0171, 0.417], ["C", "2a", 0.1407, 0.3505, 0.9274], ["C", "2a", 0.1752, 0.2057, 0.8552], ["C", "2a", 0.275, 0.9422, 0.301], ["C", "2a", 0.323, 0.0897, 0.2214], ["C", "2a", 0.352, 0.2826, 0.8043], ["C", "2a", 0.3905, 0.1418, 0.7241], ["C", "2a", 0.4228, 0.7342, 0.3252], ["C", "2a", 0.4392, 0.633, 0.9023], ["C", "2a", 0.4876, 0.5, 0.829], ["H", "2a", 0.0017, 0.2942, 0.9679], ["H", "2a", 0.0178, 0.2022, 0.3056], ["H", "2a", 0.0715, 0.2891, 0.5833], ["H", "2a", 0.0647, 0.0389, 0.8384], ["H", "2a", 0.1366, 0.0094, 0.4734], ["H", "2a", 0.159, 0.6117, 0.5788], ["H", "2a", 0.4576, 0.3042, 0.079], ["O", "2a", 0.2019, 0.2801, 0.2021], ["O", "2a", 0.2613, 0.9548, 0.7015], ["N", "2a", 0.0908, 0.0441, 0.3369], ["N", "2a", 0.2687, 0.5615, 0.9511], ["Cl", "2a", 0.3977, 0.5626, 0.4189]], "relaxed_in": "r²SCAN+rVV10", "starting_structure": "a measured one from the Crystallography Open Database"}, "ground_state": {"method": "r²SCAN+rVV10", "program": "our DFT code", "energy_above_hull_meV_per_atom": 319, "magnetic_order": "none"}, "notes_on_the_results": {"notes": ["The remaining notes are on the crystal's structure and ground state.", "The crystal's relaxation moved far from the starting structure.", "Its volume ends 7% smaller than in the measured structure from which it began. The calculation leaves out thermal and zero-point expansion.", "In our tests on crystals of molecules, so narrow a gap in r²SCAN+rVV10 was typically 25 to 40% narrower than HSE06's, which may itself be too narrow."]}, "run_times": {"this_property": ["Our DFT code, r²SCAN+rVV10 single point with density of states (44 atoms, 75 k-points, 484-point k-mesh for the density of states): 1.9 min on 16 vCPUs (AMD EPYC)."]}}